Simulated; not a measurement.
{"formula": "Dy3Al2", "space_group": "P4_2/mnm", "property": "electric field gradients and quadrupole couplings", "method": {"name": "r²SCAN", "program": "our DFT code", "known_error": "These runs use our DFT code's usual PAW data, as the ground state did."}, "notes": ["The gradients are for atoms at rest. Vzz is the tensor's principal value of largest size. A coupling is the size of eQVzz/h, for the isotope's tabulated quadrupole moment Q (Stone, IAEA, INDC(NDS)-0833, 2021). A site's number counts its element's sites in the structure's order.", "The gradients are those of the magnetic state, whose order, uneven filling of the orbitals or slight distortion can give a site a gradient or an asymmetry that the structure's symmetry forbids. Where it makes a site's atoms differ, the largest is given. An NQR line leaves out the hyperfine field of that order, which would split it.", "In our tests on five metals of lanthanides with 4f in the core, each relaxed in both codes, our DFT code's and VASP's gradients at atoms other than the lanthanide and Pt differed by up to a quarter, and small ones and their asymmetries by more.", "Any hyperfine field from the 4f moments of Dy is left out.", "The remaining notes are on the crystal's structure and ground state.", "Dy is calculated as trivalent, with its 4f electrons held in the core, so their moment and levels are left out. Its PAW file is pslibrary's, regenerated with an added f projector that was set by agreement with VASP."], "caution": "The crystal's structure or ground state is in some doubt; see the notes after the results.", "structure": {"cell": {"a": 8.213, "c": 7.594}, "sites": [["Dy", "4d", 0, 0.5, 0.25], ["Dy", "4f", 0.1508, 0.1508, 0], ["Dy", "4g", 0.2977, 0.7023, 0], ["Al", "8j", 0.3817, 0.3817, 0.1947]], "relaxed_in": "r²SCAN", "starting_structure": "a calculated one from the Materials Project"}, "values": {"sites": {"Dy1": {"Vzz_1e21_V_per_m2": null}, "Dy2": {"Vzz_1e21_V_per_m2": null}, "Dy3": {"Vzz_1e21_V_per_m2": null}, "Al": {"Vzz_1e21_V_per_m2": 1.36, "asymmetry": 0.67, "Vzz_axis": "along c (towards a neighbouring Al)", "isotope": "27Al", "quadrupole_coupling_size_MHz": 4.84, "highest_NQR_line_MHz": 1.35}}}, "ground_state": {"method": "r²SCAN", "program": "our DFT code", "energy_above_hull_meV_per_atom": null, "magnetic_order_without_4f_moments": "antiferromagnetic"}, "notes_on_the_results": {"notes": ["In 10²¹ V/m², Vzz comes out as +6.94 (asymmetry 0.03) at Dy1, −13.1 (asymmetry 0.26) at Dy2 and +16.1 (asymmetry 0.20) at Dy3. That isn't given as a value, since the 4f electrons are frozen as a round shell, which leaves out their own gradient.", "The remaining notes are on the crystal's structure and ground state.", "Learned potentials relaxed some other structures of this formula and put them higher, and DFT didn't calculate them, so one may still be lower.", "Only some starts reach its moments, and DFT often gives such a metal moments that the real one lacks, so this one's may not be real.", "We don't give the energy above the hull, which is in doubt."]}, "run_times": {"this_property": ["Our DFT code, r²SCAN single point with electric field gradients (20 atoms, 360 k-points, spin-polarised): 3.1 min on 16 vCPUs (Intel Xeon).", "Our DFT code, r²SCAN single point with electric field gradients on a coarser k-mesh as a check (20 atoms, 200 k-points, spin-polarised): 17 min on 4 vCPUs (Intel Xeon).", "Together these used 2.0 vCPU-hours."]}}